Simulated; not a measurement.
{"formula": "FeSbSe", "space_group": "P2_1/c", "property": "point defect", "of": {"defect": "As on Se's site"}, "method": {"name": "HSE06 supercell at one k-point, with the atoms held where r²SCAN left them after a search in PBEsol, and corrected for its size", "program": "VASP 6.6.1, with our DFT code for the band gap and the permittivities, and pydefect 0.10.1 for the correction", "known_error": "Only two deep acceptors' levels were checked, which were 0.06 and 0.13 eV deeper than measured."}, "notes": ["Charges from +1 to −1 were calculated, in a supercell of 72 atoms whose images lie 11.5 Å apart. There, at one mean-value k-point, away from Γ, VASP relaxed seven defect structures with PBEsol, and then, with r²SCAN, the best at each charge that the defect held. A relaxation stops, often at its first step in the second functional, once it is predicted to gain under 4 meV more in the first or 8 meV in the second, and that gain is counted. One that runs out of steps may have up to 50 meV left. The size correction (after Kumagai and Oba) uses a static permittivity of 34 to 36 by axis.", "HSE06 may make the gap of a non-magnetic compound of Fe far too wide, as it does pyrite's by over 1 eV, so levels may lie nearer one edge or both than is given."], "caution": "Some of these results are doubtful; see the notes after them.", "structure": {"cell": {"a": 6.205, "b": 6.099, "c": 6.211, "beta": 113.35}, "sites": [["Fe", "4e", 0.2096, 0.0089, 0.202], ["Sb", "4e", 0.3569, 0.638, 0.1248], ["Se", "4e", 0.1461, 0.1376, 0.8278]], "relaxed_in": "r²SCAN", "starting_structure": "a calculated one from the Materials Project"}, "values": {"host_band_gap_eV": 1.17, "stable_charges": null, "transition_levels": null}, "ground_state": {"method": "r²SCAN", "program": "our DFT code", "energy_above_hull_meV_per_atom": 137, "magnetic_order": "none"}, "notes_on_the_results": {"notes": ["VASP then ran HSE06 on two of the defect's structures and on the perfect cell, with the atoms held. Those are the states that were stable in r²SCAN or might become so, and the hybrid hasn't tested any other charge. The valence-band top is the perfect cell's highest level, moved by r²SCAN's step from its k-point to the true top, and the gap of 1.2 eV is HSE06's by our DFT code. These values leave out spin–orbit coupling, which hardly changes the ground state's gap.", "The defect seems to be neutral at every Fermi level, with no level found in the gap. No positive state was found to be stable in the gap. No negative state was found to be stable in the gap.", "Counting from the valence-band top, the study from r²SCAN's energies, in the same gap, has (0/−1) at 0.74 eV.", "At a charge of 0, with one unpaired electron, it has 3 Fe at 2.32 to 2.42 Å and 1 Sb at 2.67 Å, where Se had 3 Fe at 2.32 to 2.38 Å and 1 Sb at 2.73 Å.", "At a charge of 0, HSE06 leaves a force of 1.3 eV/Å, net of any in the perfect cell, on an atom, so that state might gain up to some tenths of an eV by relaxing. At a charge of 0 a carrier has a wide orbital, which in so small a cell gains up to 0.10 eV too much by exchange with itself, so it may be bound that much less.", "At a charge of 0 the host's own atoms have taken moments in the hybrid, which the runs without spin lack. That can make it far too stable, so these levels and energies can't be trusted.", "In our runs such a defect very seldom keeps an odd electron at every Fermi level, so another stable charge and its level may well have been missed. Only the nearest neighbours are listed, so longer bonds may be left out.", "The remaining notes are on the crystal's structure and ground state.", "Without spin–orbit coupling, a narrow gap in r²SCAN of a compound of Sb, Te, Hg or Tl can be too wide as well as too narrow."]}, "run_times": {"this_property": ["Our DFT code, r²SCAN single point (12 atoms, 48 k-points): 12 s on 4 vCPUs (AMD EPYC).", "Our DFT code, HSE06 single point with band energies (12 atoms, 72 k-points, bands at 8 k-points): 4.6 min on 16 vCPUs (AMD EPYC).", "Our DFT code, HSE06 single point (12 atoms, 72 k-points): 1.9 min on 16 vCPUs (AMD EPYC).", "Our DFT code, r²SCAN single point with band energies (12 atoms, 96 k-points, bands at 4 k-points): 15 s on 4 vCPUs (AMD EPYC).", "Our DFT code, r²SCAN DFPT Γ-point phonons, permittivity and Born charges with their ground state (12 atoms, 180 k-points, further k-points of its own for the field's response): 4.6 min on 16 vCPUs (Intel Xeon).", "pydefect, finite-size charge corrections, 6 runs: 2 to 3 s each on 4 vCPUs, summing to 13 s.", "Its runs, timed or not, include those on the perfect crystal, and the semilocal search for the defect's structures."]}}